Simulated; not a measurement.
{"formula": "Sc3MgO", "space_group": "Cm", "property": "relaxed structure and formation energy", "method": {"name": "r²SCAN", "program": "dft", "known_error": "On compounds other than oxides and halides in our tests, it missed measured formation enthalpies by 0.06 eV per atom and volumes by 1.6% on average. Its competing phases and elements may have used any of our builds. Put on one zero, their energies agreed within 0.13 meV per atom in nine of ten, but about one magnetic run in fifty ended in another state."}, "notes": ["A learned potential took the relaxation's first steps, and DFT finished it. No distortion of lower symmetry was looked for, except any that an order of spins or orbitals brings, so the crystal may be unstable against one.", "The hull is built from a list of measured and predicted phases of these elements, in the same method. Most of those were relaxed by a learned potential and then loosely by DFT, which in a few left the potential's cell as it was.", "In our tests the cohesive energies of 22 transition metals missed by 0.4 eV per atom on average, and a compound carries its elements' errors in proportion.", "The states at the Fermi level are averaged over about 0.1 eV.", "A label such as Sc1 counts that element's sites, in the structure's order.", "The formation energy is relative to hcp Sc (ferromagnetic in r²SCAN, unlike the real metal; the moments lower that metal by about 40 meV per Sc atom), hcp Mg and O₂ molecules."], "caution": "Some of these results are doubtful; see the notes after them.", "structure": {"cell": {"a": 10.618, "b": 6.496, "c": 5.799, "beta": 90.6}, "sites": [["Sc", "2a", 0, 0, 0], ["Sc", "2a", 0.243, 0, 0.6501], ["Sc", "4b", 0.2494, 0.2525, 0.1644], ["Sc", "4b", 0.4866, 0.2559, 0.4751], ["Mg", "2a", 0.5028, 0, 0.9869], ["Mg", "2a", 0.7404, 0, 0.6483], ["O", "2a", 0.1937, 0, 0.9802], ["O", "2a", 0.8749, 0, 0.2927]], "relaxed_in": "r²SCAN", "before_relaxation": {"source": "a calculated one from the Alexandria database", "space_group": "Cm", "cell": {"a": 10.614, "b": 6.529, "c": 5.802, "beta": 90.55}, "sites": [["Sc", "2a", 0, 0, 0], ["Sc", "2a", 0.2429, 0, 0.6519], ["Sc", "4b", 0.2495, 0.2536, 0.1697], ["Sc", "4b", 0.4895, 0.2577, 0.4824], ["Mg", "2a", 0.501, 0, 0.9949], ["Mg", "2a", 0.744, 0, 0.6544], ["O", "2a", 0.1944, 0, 0.9861], ["O", "2a", 0.8739, 0, 0.3008]]}}, "values": {"formation_energy_eV_per_atom": -1.226, "energy_above_hull_meV_per_atom": 98, "cohesive_energy_eV_per_atom": 4.55, "band_gap_eV": 0.0, "states_at_fermi_level_per_eV_per_atom": 0.63, "unenhanced_sommerfeld_coefficient_mJ_per_K2_per_mol_of_atoms": 1.48, "density_g_per_cm3": 2.91, "volume_Å3_per_atom": 20.0, "magnetic_order": "ferromagnetic", "kind_of_order_is_decided_in_this_method": false, "net_moment_μB_per_formula_unit": 0.94, "dimensions_of_bonding": 3, "is_polar": true, "nearest_neighbours_Å": {"Sc–O": 1.99, "Mg–O": 2.52, "Mg–Mg": 3.21}, "neighbours": {"Sc1": "2 O at 2.06 and 2.17 Å (132° apart), 9 Sc at 3.18 to 3.43 Å and 3 Mg (2 at 3.25 and 1 at 3.41 Å)", "Sc2": "1 O at 1.99 Å, 9 Sc at 3.25 to 3.40 Å and 3 Mg (2 at 3.25 and 1 at 3.36 Å)", "Sc3": "2 O at 2.04 and 2.21 Å (158° apart), 8 Sc at 3.08 to 3.40 Å and 4 Mg at 3.23 to 3.40 Å", "Sc4": "1 O at 2.24 Å, 8 Sc at 3.08 to 3.43 Å and 4 Mg at 3.23 to 3.40 Å", "Mg1": "1 Mg at 3.21 Å and 11 Sc at 3.23 to 3.40 Å", "Mg2": "1 O at 2.52 Å, 1 Mg at 3.21 Å and 11 Sc at 3.23 to 3.41 Å", "O1": "4 Sc (1 at 1.99, 2 at 2.04 and 1 at 2.06 Å) [OSc₄ tetrahedron, angles 105 to 115°]", "O2": "5 Sc (1 at 2.17, 2 at 2.21 and 2 at 2.24 Å) and 1 Mg at 2.52 Å"}, "lowest_mixture_of_other_formulas": [{"formula": "Sc4Mg3", "space_group": "I4/mmm", "share_of_atoms": 0.467, "formation_energy_eV_per_atom": -0.036, "structure_is_from": "Alexandria"}, {"formula": "Sc2O3", "space_group": "Ia-3", "share_of_atoms": 0.333, "formation_energy_eV_per_atom": -3.857, "structure_is_from": "the Materials Project"}, {"formula": "Sc", "share_of_atoms": 0.2}], "energy_above_that_mixture_meV_per_atom": 76}, "notes_on_the_results": {"notes": ["The crystal lies 98 meV per atom above another structure of this formula, one from OQMD in space group Pm-3m. That structure has a formation energy of −1.324 eV per atom and 18.0 Å³ per atom, and is listed with 5 atoms in its primitive cell. On its own mesh of k-points, that structure's gap is zero in r²SCAN.", "The magnetic order is undecided, since the lowest states are too close to rank with confidence. DFT often gives a metal weak moments that the real one lacks, so this one's may not be real."]}, "run_times": {"relaxation_and_ground_state": ["The learned potential PET-MAD, first guess at the structure, which DFT may not use (10 atoms): 9 s on 4 vCPUs (AMD EPYC).", "r²SCAN single point, 2 runs (10 atoms): 37 s (180 k-points, light settings) and 62 s (50 k-points, spin-polarised) on 4 vCPUs (Intel Xeon).", "r²SCAN single point, 12 runs (10 atoms): from 8 s (180 k-points, spin-polarised, light settings) to 97 s (448 k-points, spin-polarised) on 16 vCPUs, summing to 6.0 min.", "r²SCAN relaxation, 2 runs (10 atoms, 192 k-points): 25 s (5 steps) and 1.7 min (spin-polarised, 6 steps) on 16 vCPUs (Intel Xeon).", "r²SCAN single point with band energies (10 atoms, 448 k-points, bands at 331 k-points, spin-polarised): 2.3 min on 16 vCPUs (Intel Xeon).", "Together these used 2.9 vCPU-hours."]}}